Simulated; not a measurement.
{"formula": "LiMnIO6", "space_group": "P312", "property": "orbital make-up of the electronic states", "method": {"name": "r²SCAN, with Löwdin's projections of the states", "program": "our DFT code", "known_error": "In our tests on 61 crystals, our DFT code and VASP agreed within 0.05 eV on a centre and 1 point on a share nine times in ten, but another choice of orbitals often changes a share by 10 to 60% of itself, and typically moves a centre by 0.1 eV, or by 0.3 for an early metal's d and 0.7 for a metal's p."}, "notes": ["Our DFT code projects the states on free atoms' orbitals, made orthogonal by Löwdin's method, and our own script averages over energy, so counts and shares are approximate.", "A shell's centre is the mean energy of the middle 80% of its filled states, over all its element's atoms, and its marks are the means around their 10% and 90% points. Its count includes its share of the bonds, so a formally empty shell has one too.", "What a shell has below the lowest energy that is counted, as in the 2s bands of N, O and F, is left out, so its count can be short.", "Energies are from the valence-band top, and states are counted down to −12 eV. A shell may have gaps between its marks, so its centre is a mean and needn't be a level. Weight in a distant band can pull a mark far out, and the centre too.", "The shares of the highest filled and the lowest empty state are means over any states that are degenerate with them. Those within 0.3 eV can differ, since a flatter band nearby can outweigh that state.", "The rest of the states lies in shells that aren't named, such as most elements' outer s, or in no orbital, as between the atoms. Most metals' empty p shells aren't projected on, so their neighbours' counts and shares take in part of that weight.", "These states are calculated without spin–orbit coupling, which would split I 5p.", "The remaining notes are on the crystal's structure and ground state.", "r²SCAN can choose the wrong magnetic order, or give one to a crystal that really has none."], "caution": "The crystal's structure or ground state is in some doubt; see the notes after the results.", "values": {"filled_shells": {"Mn 3d": {"electrons_per_atom": 4.8, "centre_eV": -2.95, "lower_mark_eV": -5.6, "upper_mark_eV": -0.5}, "I 5p": {"electrons_per_atom": 1.4, "centre_eV": -6.36, "lower_mark_eV": -6.7, "upper_mark_eV": -4.2}, "O 2p": {"electrons_per_atom": 4.9, "centre_eV": -2.69, "lower_mark_eV": -6.0, "upper_mark_eV": -0.7}}, "shares_within_0.3_eV_of_the_valence_band_top_percent": {"O 2p": 73, "Mn 3d": 25, "the rest": 2}, "shares_within_0.3_eV_of_the_conduction_band_bottom_percent": {"Mn 3d": 64, "O 2p": 24, "I 5p": 1, "the rest": 11}, "shares_of_the_highest_filled_state_percent": {"O 2p": 78, "Mn 3d": 21, "the rest": 1}, "shares_of_the_lowest_empty_state_percent": {"Mn 3d": 55, "O 2p": 26, "I 5p": 1, "the rest": 18}}, "structure": {"cell": {"a": 4.964, "c": 4.699}, "sites": [["Li", "1a", 0, 0, 0], ["Mn", "1d", "1/3", "2/3", 0.5], ["I", "1f", "2/3", "1/3", 0.5], ["O", "6l", 0.3666, 0.0014, 0.7213]], "relaxed_in": "r²SCAN", "starting_structure": "a calculated one, made by putting other elements into a structure from the Materials Project or the Crystallography Open Database and relaxing it with the learned potential PET-OMat"}, "ground_state": {"method": "r²SCAN", "program": "our DFT code", "energy_above_hull_meV_per_atom": 18, "magnetic_order": "antiferromagnetic"}, "notes_on_the_results": {"notes": ["The remaining notes are on the crystal's structure and ground state.", "Without a U, the gap in r²SCAN of a compound with moments on an open d shell can be several times too narrow."]}, "run_times": {"this_property": ["Our DFT code, r²SCAN single point with density of states (18 atoms, 96 k-points, 1,053-point k-mesh for the density of states, spin-polarised): 1.8 min on 16 vCPUs (Intel Xeon)."]}}